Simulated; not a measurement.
{"formula": "Ba2PdAl7", "space_group": "P-4m2", "property": "orbital make-up of the electronic states", "method": {"name": "r²SCAN, with Löwdin's projections of the states", "program": "our DFT code", "known_error": "In our tests on 61 crystals, our DFT code and VASP agreed within 0.05 eV on a centre and 1 point on a share nine times in ten, but another choice of orbitals often changes a share by 10 to 60% of itself, and typically moves a centre by 0.1 eV, or by 0.3 for an early metal's d and 0.7 for a metal's p."}, "notes": ["Our DFT code projects the states on free atoms' orbitals, made orthogonal by Löwdin's method, and our own script averages over energy, so counts and shares are approximate.", "A shell's centre is the mean energy of the middle 80% of its filled states, over all its element's atoms, and its marks are the means around their 10% and 90% points. Its count includes its share of the bonds, so a formally empty shell has one too.", "Energies are from the Fermi level, and states are counted down to −12 eV, or −17 for Ba 5p and Al 3p. A shell may have gaps between its marks, so its centre is a mean and needn't be a level. Weight in a distant band can pull a mark far out, and the centre too.", "Densities of states are of both spins, and are converged to about 5%, except beside narrow peaks and in dips. Those at the Fermi level are averaged over about 0.1 eV, so beside a steep edge they take in its tail.", "The rest of the states lies in shells that aren't named, such as most elements' outer s, or in no orbital, as between the atoms. Most metals' empty p shells aren't projected on, so their neighbours' counts and shares take in part of that weight.", "The empty d shell of Ba is projected on for the shares, and not for the counts.", "The d shell of Ba is wide enough to take in part of the neighbours' states, so its weight at the Fermi level can be too high.", "These states are calculated without spin–orbit coupling, which would split Ba 5p."], "structure": {"cell": {"a": 4.527, "c": 11.253}, "sites": [["Ba", "2g", 0, 0.5, 0.2478], ["Pd", "1a", 0, 0, 0], ["Al", "1b", 0.5, 0.5, 0], ["Al", "1c", 0.5, 0.5, 0.5], ["Al", "1d", 0, 0, 0.5], ["Al", "2g", 0, 0.5, 0.6347], ["Al", "2g", 0, 0.5, 0.8823]], "relaxed_in": "r²SCAN", "starting_structure": "a calculated one from the Alexandria database"}, "values": {"filled_shells": {"Ba 5p": {"electrons_per_atom": 5.9, "centre_eV": -13.33, "lower_mark_eV": -13.5, "upper_mark_eV": -12.0}, "Pd 4d": {"electrons_per_atom": 9.4, "centre_eV": -3.09, "lower_mark_eV": -4.2, "upper_mark_eV": -1.8}, "Al 3p": {"electrons_per_atom": 2.4, "centre_eV": -2.69, "lower_mark_eV": -7.0, "upper_mark_eV": -0.5}}, "states_at_the_fermi_level_per_eV_per_atom": 0.45, "mean_states_per_eV_per_atom_in_ranges_from_the_fermi_level": {"−1.5 to 0 eV": 0.48, "−0.3 to 0 eV": 0.5, "0 to 0.3 eV": 0.39, "0 to 1.5 eV": 0.34}, "shares_at_the_fermi_level_percent": {"Al 3p": 57, "Ba 5d": 24, "Pd 4d": 6, "the rest": 14}, "states_at_the_fermi_level_per_eV_per_atom_of_its_element": {"Ba 5d": 0.54, "Pd 4d": 0.26, "Al 3p": 0.36}}, "ground_state": {"method": "r²SCAN", "program": "our DFT code", "energy_above_hull_meV_per_atom": 63, "magnetic_order": "none"}, "notes_on_the_results": {"notes": ["Within 1.5 eV of the Fermi level the density of states, per eV and atom and averaged over about 0.1 eV, is highest (0.65) at −1.35 eV. Within 1.5 eV of the Fermi level it is lowest (0.21) at +0.95 eV."]}, "run_times": {"this_property": ["Our DFT code, r²SCAN single point with density of states, 2 runs (10 atoms, 256 k-points, 1,350-point k-mesh for the density of states): 23 to 24 s each on 16 vCPUs (AMD EPYC).", "Of these, the runs added for the analysis of the shells (methods run: r²SCAN) used 6.1 vCPU-minutes.", "Of these, the runs added for the analysis of the Fermi level (methods run: r²SCAN) used 6.4 vCPU-minutes.", "A calculation may also rest on runs that weren't added for it."]}}